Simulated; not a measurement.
{"step": "MoO2Cl2* → MoOCl2* + O*", "covered_by": "Cl*, 6 in the cell, or 4.8 a nm²", "face": "tetragonal MoSi₂(112)", "about": "Part of a network of reactions for the thermal atomic layer deposition of MoSi2 on itself. The slab was cut from the crystal at rev-vdW-DF2's lattice (a = 3.215, c = 7.867 Å), and is 8.3 Å thick, with its lowest 57% of atoms held and Si outermost. In rev-vdW-DF2 it had the lowest surface energy of 19 endings of 9 low-index faces that aren't polar, each in its smallest cell, at chemical potentials midway between those of the film's equilibria with its two neighbouring solids. In rev-vdW-DF2's tests of this slab with Cl, CO and an adatom, a finer k-mesh than the energies' moved an energy of adsorption by up to 0.02 eV (1.8%), a wider cell (where the site was the same) by 0.03 eV (2.3%), and more held layers by 0.09 eV (7.4%), where the percentages are of those energies' mean size. Its outer atoms shift off their symmetric places, in patterns that lie within 0.02 eV a cell of one another. The film is taken to be this form of the crystal, though it may grow in another, or be amorphous.", "method": "Plane-wave PAW DFT in our DFT code. rev-vdW-DF2 made the structures and vibrations, from starts that learned potentials proposed, and r²SCAN+rVV10, optB88-vdW and RPBE are single points on those structures. optB88-vdW is close kin to rev-vdW-DF2, so their agreement shows little. RPBE has no dispersion, so it binds large fragments too weakly, to the slab and to each other. A star marks what is adsorbed. Energies are electronic, with no zero-point energy unless they say so. PET-MAD ran with D3 dispersion. The slab is Mo24Si60, with its lowest 48 atoms held, in a cell of 1.24 nm² by 25 Å, with a dipole correction. Its k-mesh is 2×2 shifted for structures and 3×3 for energies, which are extrapolated from a Gaussian smearing of 0.2 eV. Each energy had a search for lower electronic states. rev-vdW-DF2's also tested for a magnet, and the other methods have spin only where it found one. In a bond or a structure the slab's atoms are marked (s) and the layer's (l), and z is from the slab's highest atom under the layer alone. Atoms count as bonded within 1.22 times the sum of their covalent radii plus 0.1 Å, and hollows of different stacking aren't told apart. Wavenumbers are with the slab held still, so by the reduced mass the stretch of a bond to one of its atoms is too low, by up to about half where that atom is much the lighter. The layer is held still too, so the stretch of a heavy atom's bond to one of its light atoms can be several times too low. The layer's copies are spectators, and whatever the equation names is added to them. Every structure has that same count, which stay whole on the slab but are arranged anew, and its energy is taken against the layer alone, as its own search arranged it, which needn't be the lowest way. What is added can squeeze the spectators into the rest of a small cell, which can cost more than on a wide face at this coverage. Only a metal atom that is added, bare or in a complex, may bond to spectators, and not if one of its ligands is their like. Any other bond to one counts as another species, and so as another step. Whether such a layer would form, or last at a process's temperature, isn't tested here. Each reactant and product is at its lowest found, in a cell of its own with the whole layer. But MoO2Cl2* was sought by landing the free molecule, so a lower form may lie behind a barrier. A path may pass through such a form, and the values still count from the given one.", "the_layer_alone_in_rev-vdW-DF2": {"copies_by_their_bonds": {"Cl to 1 Si": 6}}, "search": "The learned potential PET-MAD began 18 scans and 40 guesses with the bonds half made, tried tops in 64 further arrangements of the spectators, and refined the lowest. A further search put DFT's top on the clean face among the spectators. DFT tried only the lowest few paths, and a lower one may exist. Moves between sites, of the spectators too, are taken to be faster than the step.", "known_errors": ["Against 15 barriers of small molecules on Ru, Rh, Ir and NiAl, derived from measurements (three are those of functionals that match molecular beams, one of them RPBE), the mean absolute error was 0.41 eV (46% of the mean size) in rev-vdW-DF2, 0.50 (55%) in r²SCAN+rVV10, 0.35 (39%) in optB88-vdW and 0.16 (18%) in RPBE. On average rev-vdW-DF2 put the 7 from the gas 0.56 eV (77%) too low, the 5 splittings on the surface 0.29 eV (31%) too low and the 3 recombinations 0.28 eV (22%) too high. In rev-vdW-DF2, 29 differences between them of over 0.2 eV (0.87 on average) were 58% off, and 86% had the right sign. So rev-vdW-DF2 missed our pass mark (0.2 eV and 25%, with differences under 50% off and 85% right in sign). RPBE met it. Trends between faces are barely tested. No measured case had a halogen, a precursor or a large ligand, or was on Mo or a silicide.", "In all 26 whole reactions that were checked against tabulated enthalpies (of metal halides, carbonyls and RuO₄), all four methods put the way from the gaseous precursor to the film too far uphill, by a mean 1.6 to 1.9 eV a molecule (47% to 57% of the mean size). Their spread doesn't show this error, and how it's shared among the steps is unknown.", "That check is of clean faces. Among spectators only two values were checked, water's binding among O on Ru and CO's barrier to burning among O on Rh (with 0.44 of a layer, against the measured 0.5), and the mean absolute error was 0.18 eV (20% of the mean size) in rev-vdW-DF2, 0.33 (37%) in r²SCAN+rVV10, 0.18 (21%) in optB88-vdW and 0.27 (30%) in RPBE. These are too few for a pass.", "A lower arrangement may exist. A fragment that is no step's reactant has seldom had such a start.", "Of 161 random states and tops on covered faces, a search twice as long from another seed found one lower by over 0.1 eV for 29 (18%), by 1.12 eV at most, and only a higher one for 25. It found one for 1 of the 2 that had none.", "In 14 random cases with no spin in the narrower cells, VASP's r²SCAN+rVV10 gave the saddles' heights over their two ends within 0.008 eV of this program's on average (1.0% of their mean size), and 0.04 eV at worst."], "outcome": "The top is a saddle that was converged on DFT's forces, with a negative curvature along its mode. DFT relaxations from its two sides gave the structures before and after it. Those could stop at 0.05 eV/Å, so either may be a shelf and no true minimum.", "top_above_the_reactants_eV": {"covered": {"rev-vdW-DF2": 0.33, "r²SCAN+rVV10": 0.3, "optB88-vdW": 0.34, "RPBE": 0.35, "range": "0.05 eV, 15% of their mean size (0.04 eV without RPBE)"}, "clean": {"rev-vdW-DF2": 0.39, "r²SCAN+rVV10": 0.17, "optB88-vdW": 0.47, "RPBE": 0.52}}, "top_above_the_free_molecule_eV": {"covered": {"rev-vdW-DF2": -1.79, "r²SCAN+rVV10": -2.25, "optB88-vdW": -1.86, "RPBE": 0.62, "range": "2.87 eV, 176% of their mean size (0.46 eV without RPBE)", "signs": "differ, but only by RPBE's"}, "clean": {"rev-vdW-DF2": -2.57, "r²SCAN+rVV10": -3.07, "optB88-vdW": -2.55, "RPBE": -0.88}}, "rise_of_the_top_from_the_clean_face_eV": {"rev-vdW-DF2": 0.78, "r²SCAN+rVV10": 0.82, "optB88-vdW": 0.69, "RPBE": 1.5, "range": "0.81 eV, 85% of their mean size (0.13 eV without RPBE)", "signs": "agree"}, "entrance": "PET-MAD pressed the molecule through the layer onto the slab and lifted it off in several ways, and DFT relaxed only the highest point of the lowest one or two, with the height of its centre held and springs that keep its bonds from stretching far, which can raise it. A point whose layer then moved by over 0.8 Å is passed over, so the easiest way in may be lower. It lay 3.5 Å from the slab, and at 0.41 eV against the free molecule in rev-vdW-DF2. It was still 1.1 Å above the layer there, so that energy probably comes from bending the molecule or rearranging the layer, which weren't told apart. It may be a real cost of getting ready to bind, or may be the search's. The layer moved by up to 0.3 Å in that relaxation, so a point further in may lie higher.", "rates": {"about": "By transition-state theory, at kT/h over the highest in free energy of the top and the two sides, with no tunnelling, diffusion or count of equivalent paths. Where two fragments meet, a constant is per site, and is to be multiplied by both coverages. The adsorbate's atoms vibrate harmonically on a rigid slab, with imaginary modes and those under 50 cm⁻¹ raised to that, which understates the entropy of what is loosely bound. They leave out the layer's own vibrations and the entropy of its arrangements. The products apart have no energy here, so no rise to them is counted.", "°C": [200, 300, 400], "forward": {"rev-vdW-DF2_zero_point_change_to_the_top_eV": -0.02, "rev-vdW-DF2_prefactor_over_the_top_at_300_°C_per_s": "3.9e+12", "log10_rate_constant_per_s": {"rev-vdW-DF2": [9.2, 9.8, 10.2], "r²SCAN+rVV10": [9.6, 10.1, 10.5], "optB88-vdW": [9.1, 9.8, 10.2], "RPBE": [9.0, 9.7, 10.1], "range": [0.6, 0.4, 0.4], "range_without_RPBE": [0.5, 0.3, 0.3]}}, "from_the_gas": {"about": "Of an ideal gas that is trapped at every collision, and then either leaves or takes this step, on 15 sites a nm². It assumes a free way to where the path begins, which may be a ready hole in the layer, so the real chance may be orders of magnitude lower.", "collisions_per_site_and_s_at_10_Pa": [5700.0, 5200.0, 4800.0], "log10_chance_per_collision_if_the_way_in_is_free": {"rev-vdW-DF2": [0.0, 0.0, 0.0], "r²SCAN+rVV10": [0.0, 0.0, 0.0], "optB88-vdW": [0.0, 0.0, 0.0], "RPBE": [-13.9, -12.6, -11.6], "range": [13.9, 12.6, 11.6], "range_without_RPBE": [0.0, 0.0, 0.0]}}}, "in_rev-vdW-DF2": {"apart": {"MoO2Cl2*": "Mo to 2 Mo and 5 Si; Cl to 1 Si (×2); O to 1 Mo and 1 Si; O to 2 Si"}, "along_the_path": {"before": {"eV_against_the_top_on_the_structures_mesh": -0.34, "parting_Mo1–O5_Å": 2.11, "bonded": "Mo to 2 Mo and 5 Si; Cl to 1 Si (×2); O to 1 Mo and 1 Si; O to 2 Si"}, "top": {"eV_against_the_top_on_the_structures_mesh": 0.0, "parting_Mo1–O5_Å": 2.18, "bonded": "Mo to 2 Mo and 5 Si; Cl to 1 Si; O to 1 Mo and 1 Si; O to 2 Si"}, "after": {"eV_against_the_top_on_the_structures_mesh": -0.57, "parting_Mo1–O5_Å": 3.13, "bonded": "Mo to 2 Mo and 4 Si; Cl to 1 Si; O to 1 Mo and 1 Si; O to 1 Mo and 2 Si"}}, "at_the_top": {"bonds_to_the_slab_Å": {"Mo1–Si(s)": [2.54, 2.61, 2.69, 2.7, 3.0], "Mo1–Mo(s)": [3.13, 3.16], "Cl2–Si(s)": [2.21], "O4–Si(s)": [1.71], "O4–Mo(s)": [2.12], "O5–Si(s)": [1.72, 1.78]}, "own_bonds_Å": {"Mo1–Cl2": 2.54, "Mo1–Cl3": 2.33, "Mo1–O4": 2.07, "Mo1–O5": 2.18}, "bader_charge_e": -2.81, "bader_charges_e": {"Mo1": 1.09, "Cl2": -0.6, "Cl3": -0.47, "O4": -1.32, "O5": -1.51}, "work_function_eV": {"the_layer_alone": 5.84, "with_it": 5.73}, "wavenumbers_cm-1": "83 85 126 160 180 192 196 246 287 357 369 392 466 579 690", "to_the_nearest_spectators_Å": ["O5–Cl(l) 2.98", "Cl3–Cl(l) 3.25", "Cl3–Cl(l) 3.26"], "structure_Å": "Mo1 0.00 0.00 0.61; Cl2 -1.97 0.67 2.06; Cl3 1.10 1.32 2.19; O4 1.47 -1.46 0.52; O5 -0.89 -1.99 0.66; Si(s) -0.03 0.01 -1.92; Mo(s) 2.41 -0.73 -1.24; Mo(s) -0.78 2.40 -1.28; Si(s) 1.62 1.68 -0.55; Si(s) -1.84 -1.49 -0.68; Si(s) 0.62 -2.93 0.56; Si(s) -2.45 0.85 -0.09; Cl(l) 0.82 -3.62 2.49; Cl(l) 0.88 4.55 2.05; Cl(l) 4.28 0.63 2.09"}}, "notes": ["In RPBE the reactant lies above the free molecule at this structure, so barriers and rates from that state mean little there."], "doubts": ["Some of these results are doubtful; see the notes after them."], "notes_on_the_results": {"doubts": ["MoO2Cl2*, with the layer, moves an atom of the slab by about 1.26 Å, so it doesn't simply lie on the face as that was cut.", "In rev-vdW-DF2 1 of 5 starts of MoO2Cl2* on the clean face didn't stay as they were. The lowest of those became MoOCl2* + O*, 0.07 eV below the given state, which may be short-lived.", "On a rigid slab the saddle has no imaginary mode, so its lowest one is left out of the rates.", "The top, with the layer, moves an atom of the slab by about 0.97 Å, so it doesn't simply lie on the face as that was cut."]}, "run_times": ["a search for a fragment's layers with the learned potential PET-MAD (102 atoms): 1,778 s on 16 vCPUs (AMD EPYC).", "anneals by molecular dynamics, and relaxations with a learned potential, and not DFT (90 atoms): 94 s on one shared H100.", "relaxations with a learned potential, and not DFT (90 atoms): 1 s on one shared H100.", "rev-vdW-DF2 relaxation of a slab in our DFT code, 5 runs (90 atoms): 42 to 162 s each on 16 vCPUs (AMD EPYC).", "rev-vdW-DF2 single point on a slab in our DFT code, with a search for lower electronic states, 3 runs (90 to 95 atoms): 78 to 244 s each on 16 vCPUs (AMD EPYC).", "a search for a fragment's poses with the learned potential PET-MAD (89 atoms): 1,492 s on 16 vCPUs (AMD EPYC).", "a search for a step's saddles with the learned potential PET-MAD, 3 runs (89 to 95 atoms): 1,589 to 2,444 s each on 16 vCPUs (AMD EPYC).", "a search for a fragment's poses among spectators with the learned potential PET-MAD (95 atoms): 671 s on 16 vCPUs (AMD EPYC).", "rev-vdW-DF2 search for a saddle and its ends in our DFT code, with the learned potential PET-MAD choosing the steps, 3 runs (95 atoms): 1,132 to 1,722 s each on 16 vCPUs (AMD EPYC, Intel Xeon).", "r²SCAN+rVV10 single point on a slab in our DFT code, with a search for lower electronic states, 2 runs (90 to 95 atoms): 88 to 191 s each on 16 vCPUs (AMD EPYC, Intel Xeon).", "optB88-vdW single point on a slab in our DFT code, with a search for lower electronic states, 2 runs (90 to 95 atoms): 33 to 137 s each on 16 vCPUs (AMD EPYC, Intel Xeon).", "RPBE single point on a slab in our DFT code, with a search for lower electronic states, 2 runs (90 to 95 atoms): 20 to 40 s each on 16 vCPUs (AMD EPYC, Intel Xeon).", "rev-vdW-DF2 force constants of an adsorbate by finite differences in our DFT code (95 atoms): 764 s on 16 vCPUs (Intel Xeon)."]}